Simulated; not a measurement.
{"fragment": "Ni(iPr-amd)2", "formula": "NiC16H34N4", "covered_by": "Cl*, 6 in the cell, or 3.9 a nm²", "abbreviations": {"iPr-amd": "N,N'-diisopropylacetamidinate, C8H17N2"}, "face": "NiSi(111)", "about": "Part of a network of reactions for the thermal atomic layer deposition of NiSi on itself. The slab was cut from the crystal at rev-vdW-DF2's lattice (a = 5.156, b = 3.364, c = 5.600 Å), and is 8.2 Å thick, with its lowest 57% of atoms held and Ni and Si outermost. In rev-vdW-DF2 it had the lowest surface energy, by only 1 to 3%, of 39 endings of 9 low-index faces that aren't polar, each in its smallest cell, at chemical potentials midway between those of the film's equilibria with its two neighbouring solids. In rev-vdW-DF2's tests of this slab with Cl, CO and an adatom, a finer k-mesh than the energies' moved an energy of adsorption by up to 0.01 eV (0.8%), a wider cell (where the site was the same) by 0.009 eV (0.7%), and more held layers by 0.03 eV (2.3%), where the percentages are of those energies' mean size.", "method": "Plane-wave PAW DFT in our DFT code. rev-vdW-DF2 made the structures and vibrations, from starts that learned potentials proposed, and r²SCAN+rVV10, optB88-vdW and RPBE are single points on those structures. optB88-vdW is close kin to rev-vdW-DF2, so their agreement shows little. RPBE has no dispersion, so it binds large fragments too weakly, to the slab and to each other. A star marks what is adsorbed. Energies are electronic, with no zero-point energy unless they say so. PET-MAD ran with D3 dispersion. The slab is Ni56Si64, with its lowest 68 atoms held, in a cell of 1.54 nm² by 30 Å, with a dipole correction. Its k-mesh is 2×2 shifted for structures and 3×3 shifted for energies, which are extrapolated from a Gaussian smearing of 0.2 eV. Each energy had a search for lower electronic states. rev-vdW-DF2's also tested for a magnet, and the other methods have spin only where it found one. In a bond or a structure the slab's atoms are marked (s) and the layer's (l), and z is from the slab's highest atom under the layer alone. Atoms count as bonded within 1.22 times the sum of their covalent radii plus 0.1 Å, and hollows of different stacking aren't told apart. Wavenumbers are with the slab held still, so by the reduced mass the stretch of a bond to one of its atoms is too low, by up to about half where that atom is much the lighter. The layer is held still too, so the stretch of a heavy atom's bond to one of its light atoms can be several times too low. The layer's copies are spectators, and whatever the equation names is added to them. Every structure has that same count, which stay whole on the slab but are arranged anew, and its energy is taken against the layer alone, as its own search arranged it, which needn't be the lowest way. What is added can squeeze the spectators into the rest of a small cell, which can cost more than on a wide face at this coverage. Only a metal atom that is added, bare or in a complex, may bond to spectators, and not if one of its ligands is their like. Any other bond to one counts as another species, and so as another step. Whether such a layer would form, or last at a process's temperature, isn't tested here.", "the_layer_alone_in_rev-vdW-DF2": {"copies_by_their_bonds": {"Cl to 1 Si": 6}}, "known_errors": ["Against 9 binding energies of H, O and small molecules on Ru, Rh and Ir, derived from measurements, the mean absolute error was 0.33 eV (29% of the mean size) in rev-vdW-DF2, 0.49 (43%) in r²SCAN+rVV10, 0.33 (29%) in optB88-vdW and 0.29 (25%) in RPBE. In rev-vdW-DF2, all of them were too strong. RPBE's error is mostly that of NH₃ and two alkanes, which it binds too weakly or not at all. In rev-vdW-DF2, 7 differences between them of over 0.2 eV (0.61 on average) were 25% off, and 100% had the right sign. So rev-vdW-DF2 missed our pass mark (0.2 eV and 25%, with differences under 50% off and 85% right in sign). Trends between faces are barely tested. No measured case had a halogen, a precursor or a large ligand, or was on Mo or a compound.", "In all 26 whole reactions that were checked against tabulated enthalpies (of metal halides, carbonyls and RuO₄), all four methods put the way from the gaseous precursor to the film too far uphill, by a mean 1.6 to 1.9 eV a molecule (47% to 57% of the mean size). Their spread doesn't show this error, and how it's shared among the steps is unknown.", "That check is of clean faces. Among spectators only two values were checked, water's binding among O on Ru and CO's barrier to burning among O on Rh (with 0.44 of a layer, against the measured 0.5), and the mean absolute error was 0.18 eV (20% of the mean size) in rev-vdW-DF2, 0.33 (37%) in r²SCAN+rVV10, 0.18 (21%) in optB88-vdW and 0.27 (30%) in RPBE. These are too few for a pass.", "A lower arrangement may exist. A fragment that is no step's reactant has seldom had such a start.", "Of 161 random states and tops on covered faces, a search twice as long from another seed found one lower by over 0.1 eV for 29 (18%), by 1.12 eV at most, and only a higher one for 25. It found one for 1 of the 2 that had none.", "In 14 random cases with no spin in the narrower cells, VASP's r²SCAN+rVV10 gave the saddles' heights over their two ends within 0.008 eV of this program's on average (1.0% of their mean size), and 0.04 eV at worst."], "search": "The learned potential PET-MAD relaxed 56 starts, and then 32 changes to the lowest. The starts brought the free molecule down onto the layer or into a hole in it, or took its poses from the clean face, so a lower form may lie behind a barrier. One more had DFT's state on the clean face, held while the spectators settled. Another learned potential relaxed the lowest again. DFT relaxed 5 of the proposed structures.", "reaction": "Ni(iPr-amd)2(g) → Ni(iPr-amd)2*", "its_energy_eV": {"covered": {"rev-vdW-DF2": -2.28, "r²SCAN+rVV10": -2.56, "optB88-vdW": -2.63, "RPBE": 1.92, "range": "4.55 eV, 194% of their mean size (0.35 eV without RPBE)", "signs": "differ, but only by RPBE's"}, "clean": {"rev-vdW-DF2": -3.56, "r²SCAN+rVV10": -3.88, "optB88-vdW": -3.8, "RPBE": -0.1}}, "rise_from_the_clean_face_eV": {"rev-vdW-DF2": 1.28, "r²SCAN+rVV10": 1.32, "optB88-vdW": 1.17, "RPBE": 2.02, "range": "0.85 eV, 59% of their mean size (0.15 eV without RPBE)", "signs": "agree"}, "entrance": "PET-MAD pressed the molecule through the layer onto the slab and lifted it off in several ways, and DFT relaxed only the highest point of the lowest one or two, with the height of its centre held and springs that keep its bonds from stretching far, which can raise it. A point whose layer then moved by over 0.8 Å is passed over, so the easiest way in may be lower. It lay 2.0 Å from the slab, and at -0.06 eV against the free molecule in rev-vdW-DF2. So no clear barrier over the gas was seen, but the potential may hide one further in. The layer moved by up to 0.5 Å in that relaxation, so a point further in may lie higher.", "in_rev-vdW-DF2": {"bonded": "Ni to 1 Ni and 3 Si; N to 1 Si (×2)", "bonded_on_the_clean_face": "Ni to 2 Ni and 3 Si; N to 1 Si (×2)", "bonds_to_the_slab_Å": {"Ni1–Si(s)": [2.21, 2.29, 2.53], "Ni1–Ni(s)": [2.49], "N18–Si(s)": [1.86], "N34–Si(s)": [1.86]}, "own_bonds_Å": {"C2–C6": 1.5, "Ni1–N7": 2.01, "C6–N7": 1.31, "N7–C8": 1.49, "C8–C10": 1.51, "C8–C14": 1.54, "C6–N18": 1.39, "N18–C19": 1.51, "C19–C21": 1.53, "C19–C25": 1.54, "C29–C33": 1.51, "Ni1–N34": 2.07, "C33–N34": 1.45, "N34–C35": 1.51, "C35–C37": 1.52, "C35–C41": 1.53, "C33–N45": 1.27, "N45–C46": 1.47, "C46–C48": 1.54, "C46–C52": 1.53}, "bader_charge_e": -1.15, "bader_charges_e": {"Ni1": 0.09, "C2": 0.01, "C6": 0.97, "N7": -1.11, "C8": 0.33, "C10": 0.01, "C14": 0.02, "N18": -1.35, "C19": 0.3, "C21": 0.0, "C25": 0.03, "C29": 0.01, "C33": 0.99, "N34": -1.3, "C35": 0.29, "C37": 0.01, "C41": 0.02, "N45": -1.12, "C46": 0.35, "C48": 0.02, "C52": 0.02}, "work_function_eV": {"the_layer_alone": 5.44, "with_it": 4.0}, "to_the_nearest_spectators_Å": ["H47–Cl(l) 2.56", "H38–Cl(l) 2.66", "H5–Cl(l) 2.68"], "structure_Å": "Ni1 0.00 0.00 1.33; C2 3.28 -1.84 3.30; H3 3.26 -1.90 4.39; H4 3.07 -2.84 2.91; H5 4.29 -1.58 2.97; C6 2.28 -0.89 2.70; N7 1.00 -1.19 2.61; C8 0.51 -2.37 3.36; H9 1.23 -3.20 3.23; C10 -0.84 -2.83 2.87; H11 -1.26 -3.59 3.54; H12 -0.79 -3.27 1.86; H13 -1.52 -1.97 2.83; C14 0.40 -2.03 4.86; H15 -0.40 -1.30 5.01; H16 0.15 -2.94 5.42; H17 1.33 -1.62 5.27; N18 2.72 0.25 2.05; C19 3.86 1.04 2.62; H20 4.76 0.83 2.01; C21 3.56 2.54 2.55; H22 4.51 3.10 2.60; H23 3.04 2.83 1.63; H24 2.95 2.85 3.41; C25 4.21 0.76 4.10; H26 4.81 -0.14 4.27; H27 3.30 0.70 4.72; H28 4.80 1.61 4.46; C29 -2.63 2.53 3.79; H30 -2.09 2.79 4.71; H31 -3.67 2.33 4.04; H32 -2.59 3.41 3.13; C33 -2.00 1.34 3.12; N34 -0.82 1.62 2.32; C35 0.27 2.33 3.10; H36 1.15 2.19 2.45; C37 0.08 3.83 3.27; H38 -0.38 4.28 2.39; H39 1.07 4.30 3.39; H40 -0.52 4.10 4.15; C41 0.55 1.65 4.44; H42 -0.30 1.74 5.13; H43 0.78 0.59 4.31; H44 1.41 2.14 4.91; N45 -2.36 0.12 3.20; C46 -3.44 -0.37 4.07; H47 -3.33 -1.46 4.02; C48 -3.27 0.00 5.55; H49 -2.24 -0.19 5.88; H50 -3.94 -0.63 6.15; H51 -3.52 1.05 5.76; C52 -4.85 -0.06 3.55; H53 -4.92 -0.23 2.46; H54 -5.57 -0.73 4.03; H55 -5.16 0.98 3.75; Si(s) -0.91 1.92 0.49; Si(s) -1.18 -0.84 -0.33; Ni(s) 0.95 -1.74 -0.17; Si(s) 2.28 0.17 0.24; Cl(l) -3.88 -2.90 1.97; Cl(l) 0.59 6.72 1.96; Cl(l) 5.71 -3.54 1.82"}, "notes": ["Ni(iPr-amd)2* is bound differently on the clean face (Ni to 2 Ni and 3 Si; N to 1 Si (×2)), so the two faces' values are of unlike states."], "doubts": ["Some of these results are doubtful; see the notes after them."], "notes_on_the_results": {"doubts": ["Ni(iPr-amd)2*, with the layer, moves an atom of the slab by about 0.89 Å, so it doesn't simply lie on the face as that was cut.", "In rev-vdW-DF2 1 of 5 starts of Ni(iPr-amd)2* didn't stay as they were. The lowest of those became Ni(iPr-amd)* + iPr-amd*, 0.06 eV below the given state, which may be short-lived."]}, "run_times": ["a search for a fragment's layers with the learned potential PET-MAD (144 atoms): 4,273 s on 16 vCPUs (AMD EPYC).", "anneals by molecular dynamics, and relaxations with a learned potential, and not DFT (126 atoms): 95 s on one shared H100.", "relaxations with a learned potential, and not DFT, 2 runs (126 to 181 atoms): 1 s each on one shared H100.", "rev-vdW-DF2 relaxation of a slab in our DFT code, 10 runs (126 to 181 atoms): 115 to 2,303 s each on 16 vCPUs (AMD EPYC, Intel Xeon).", "rev-vdW-DF2 single point on a slab in our DFT code, with a search for lower electronic states, 4 runs (126 to 181 atoms): 69 to 1,082 s each on 16 vCPUs (AMD EPYC, Intel Xeon).", "a search for a fragment's poses with the learned potential PET-MAD (175 atoms): 8,866 s on 16 vCPUs (Intel Xeon).", "a search for a fragment's poses among spectators with the learned potential PET-MAD (181 atoms): 2,533 s on 16 vCPUs (AMD EPYC).", "a search for spectators' places around a held fragment with the learned potential PET-MAD (181 atoms): 179 s on 16 vCPUs (AMD EPYC).", "r²SCAN+rVV10 single point on a slab in our DFT code, with a search for lower electronic states, 3 runs (126 to 181 atoms): 418 to 600 s each on 16 vCPUs (AMD EPYC, Intel Xeon).", "optB88-vdW single point on a slab in our DFT code, with a search for lower electronic states, 3 runs (126 to 181 atoms): 116 to 192 s each on 16 vCPUs (AMD EPYC, Intel Xeon).", "RPBE single point on a slab in our DFT code, with a search for lower electronic states, 3 runs (126 to 181 atoms): 83 to 120 s each on 16 vCPUs (AMD EPYC).", "rev-vdW-DF2 force constants of an adsorbate by finite differences in our DFT code, 10 runs (181 atoms): 977 to 3,905 s each on 16 vCPUs (AMD EPYC, Intel Xeon).", "rev-vdW-DF2 relaxation with a molecule's height held in our DFT code, with the learned potential PET-MAD choosing the steps, 2 runs (181 atoms): 471 to 1,094 s each on 16 vCPUs (Intel Xeon).", "a run of our DFT code that needed more memory (181 atoms): 1,063 s on 16 vCPUs (Intel Xeon).", "rev-vdW-DF2 single point on a slab in our DFT code, with a search for lower electronic states (181 atoms): 455 s on 32 vCPUs (AMD EPYC)."]}